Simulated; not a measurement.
{"formula": "BaPd2S4", "space_group": "P2_1/m", "property": "Raman spectrum", "method": {"name": "harmonic modes at Γ, from force constants, Born charges and Raman tensors by perturbation theory in r²SCAN, with Placzek's formula for a powder's areas at 532 nm and 300 K, off resonance", "program": "The DFT code, with our own scripts for the modes, their symmetries and their areas", "known_error": "In our tests on 40 insulators, half of 110 measured Raman lines were met within 1.4%, and nine in ten within 7%; the line of largest area was the one that is measured strongest in 8 of 10 crystals (whose spectra we took from memory), and no efficiency was set against a measured one."}, "notes": ["Strongest means of largest area. Widths aren't calculated, and a narrow line may stand taller.", "Only a few kinds of bond are examined in naming a mode's motion, so it may also stretch others."], "caution": "Some of these results are doubtful; see the notes after them.", "values": {"lines_allowed_by_symmetry": 18, "strongest_line_cm-1": 173, "strongest_line_percent_of_area": 23, "strongest_line_efficiency_1e-9_per_cm_per_sr": 3000, "total_efficiency_1e-9_per_cm_per_sr": 13000, "lines": [{"frequency_cm-1": 69, "symmetry": "Ag", "area_percent_of_strongest": 27, "kinetic_energy_and_motion": "Ba 98%"}, {"frequency_cm-1": 72, "symmetry": "Bg", "area_percent_of_strongest": 4, "kinetic_energy_and_motion": "Ba 99%"}, {"frequency_cm-1": 80, "symmetry": "Ag", "area_percent_of_strongest": 8, "kinetic_energy_and_motion": "Ba 87%"}, {"frequency_cm-1": 105, "symmetry": "Ag", "area_percent_of_strongest": 18, "kinetic_energy_and_motion": "Pd 84%"}, {"frequency_cm-1": 135, "symmetry": "Ag", "area_percent_of_strongest": 12, "kinetic_energy_and_motion": "S 76%, Pd 18%"}, {"frequency_cm-1": 141, "symmetry": "Bg", "area_percent_of_strongest": 32, "kinetic_energy_and_motion": "S 99%"}, {"frequency_cm-1": 151, "symmetry": "Ag", "area_percent_of_strongest": 16, "kinetic_energy_and_motion": "Pd 70%, S 29%"}, {"frequency_cm-1": 173, "symmetry": "Ag", "area_percent_of_strongest": 100, "kinetic_energy_and_motion": "S 96%"}, {"frequency_cm-1": 189, "symmetry": "Bg", "area_percent_of_strongest": 1, "kinetic_energy_and_motion": "Pd 65%, S 34%"}, {"frequency_cm-1": 256, "symmetry": "Ag", "area_percent_of_strongest": 83, "kinetic_energy_and_motion": "S 99%"}, {"frequency_cm-1": 268, "symmetry": "Bg", "area_percent_of_strongest": 5, "kinetic_energy_and_motion": "S 83%, Pd 17%"}, {"frequency_cm-1": 287, "symmetry": "Ag", "area_percent_of_strongest": 86, "kinetic_energy_and_motion": "S 99%"}, {"frequency_cm-1": 288, "symmetry": "Bg", "area_percent_of_strongest": 4, "kinetic_energy_and_motion": "S 96%"}, {"frequency_cm-1": 298, "symmetry": "Bg", "area_percent_of_strongest": 12, "kinetic_energy_and_motion": "S 94%"}, {"frequency_cm-1": 325, "symmetry": "Ag", "area_percent_of_strongest": 7, "kinetic_energy_and_motion": "S 84%, Pd 16%"}, {"frequency_cm-1": 348, "symmetry": "Bg", "area_percent_of_strongest": "<1", "kinetic_energy_and_motion": "S 91%"}, {"frequency_cm-1": 360, "symmetry": "Ag", "area_percent_of_strongest": 12, "kinetic_energy_and_motion": "S 96%"}, {"frequency_cm-1": 468, "symmetry": "Ag", "area_percent_of_strongest": 18, "kinetic_energy_and_motion": "S 100%; stretches S–S"}], "optical_modes_by_where_symmetry_allows_them": {"Raman": "11Ag + 7Bg", "infrared": "9Au + 12Bu"}, "mean_electronic_permittivity": 8.98}, "structure": {"cell": {"a": 6.753, "b": 6.82, "c": 7.269, "beta": 110.05}, "sites": [["Ba", "2e", 0.285, 0.25, 0.4945], ["Pd", "2a", 0, 0, 0], ["Pd", "2e", 0.517, 0.25, 0.0109], ["S", "2e", 0.0263, 0.25, 0.7876], ["S", "2e", 0.7964, 0.25, 0.5094], ["S", "4f", 0.3675, 0.0046, 0.1443]], "relaxed_in": "r²SCAN", "starting_structure": "a calculated one from the Materials Project"}, "ground_state": {"method": "r²SCAN", "program": "dft", "energy_above_hull_meV_per_atom": 0, "magnetic_order": "none"}, "notes_on_the_results": {"notes": ["The line at 287 cm⁻¹ is 86% as strong as the strongest, so a small error could make them change places.", "In the vibration at 173 cm⁻¹, with the largest move of an atom taken as 0.1 Å, the first-order changes of length include −0.01 to +0.02 Å for Pd–S (2.33 to 2.35 Å long) and −0.03 to +0.03 Å for Ba–S (3.18 to 3.45 Å long, and changing most at 3.34).", "For the three strongest lines, the sites with at least 15% of the kinetic energy are: S2 (66%) and S1 (28%) in the Ag line at 173 cm⁻¹; S1 (86%) in the Ag line at 287 cm⁻¹; S3 (94%) in the Ag line at 256 cm⁻¹. An element's sites are numbered in the structure's order.", "With a least direct gap of only 1.29 eV in r²SCAN, the Raman strengths are rough, and in our test a gap of 1.2 eV gave ZnO the wrong strongest line. They grow fast as a gap narrows, so any error in the gap shows in them, and a laser of 2.33 eV that is near the real gap, or above it, gives other strengths, by resonance.", "A separate calculation of its harmonic spectrum, by frozen waves, found no imaginary mode at its own wavevectors.", "The remaining notes are on the crystal's structure and ground state.", "At its size, the gap in r²SCAN is typically 20 to 40% too narrow, by our tests, and can be under half the real one."]}, "run_times": {"this_property": ["r²SCAN DFPT Γ-point phonons, permittivity and Born charges with their ground state (14 atoms, 72 k-points, further k-points of its own for the field's response): 58 s on 16 vCPUs (AMD EPYC).", "r²SCAN DFPT Raman tensors and χ⁽²⁾ with their ground state (14 atoms, 4×4×4 k-mesh, 5×5×5 k-mesh for the density and further k-points of its own for the field's response): 3.9 min on 16 vCPUs (Intel Xeon).", "Together these used 77 vCPU-minutes."]}}